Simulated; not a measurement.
{"formula": "YAgS2", "space_group": "Imma", "property": "effective masses", "method": {"name": "r²SCAN without spin–orbit coupling or phonons, as the bare bands' conductivity masses, averaged over each edge's carriers at 300 K", "program": "The DFT code and BoltzTraP2 26.3.1", "known_error": "In our tests against HSE06 with spin–orbit coupling, r²SCAN's mean masses were 8% off for the electrons of 12 semiconductors and 13% off for the holes of nine, which were mostly too light."}, "notes": ["A carrier's mass is the harmonic mean over directions.", "The distance to the next band is the least at one k-point, among the states within 0.1 eV of the edge.", "Spin–orbit coupling splits a degenerate valence top, and can make the holes' density-of-states mass lighter.", "Coordinates of k are in the reciprocal axes of the conventional cell.", "The remaining notes are on the crystal's structure and ground state.", "r²SCAN puts Cu's and Ag's filled d levels too high, so such a compound's gap is typically 0.6 to 1.1 eV too narrow, and can close."], "caution": "The crystal's structure or ground state is in some doubt; see the notes after the results.", "values": {"electron_mass_mₑ": 0.3, "electron_masses_by_direction_mₑ": {"along c": 0.25, "along b": 0.33, "along a": 0.36}, "electron_density_of_states_mass_mₑ": 0.3, "effective_density_of_conduction_states_at_300_K_per_cm3": 4.1e+18, "conduction_bottom_at": "Γ", "distance_to_the_next_conduction_band_eV": 0.29, "hole_mass_mₑ": 0.58, "hole_masses_by_direction_mₑ": {"along b": 0.34, "along a": 0.49, "along c": 4.3}, "hole_density_of_states_mass_mₑ": 1.9, "effective_density_of_valence_states_at_300_K_per_cm3": 6.7e+19, "valence_top_at": "zone-boundary point k = (0.5, 0.5, 0)", "distance_to_the_next_valence_band_eV": 0.0}, "structure": {"cell": {"a": 5.418, "b": 5.436, "c": 11.997}, "sites": [["Ag", "4e", 0, 0.25, 0.1549], ["Y", "4e", 0, 0.25, 0.6254], ["S", "4e", 0, 0.25, 0.396], ["S", "4e", 0, 0.25, 0.853]], "relaxed_in": "r²SCAN", "starting_structure": "a calculated one from the Alexandria database"}, "ground_state": {"method": "r²SCAN", "program": "dft", "energy_above_hull_meV_per_atom": 24, "magnetic_order": "none"}, "notes_on_the_results": {"notes": ["Two bands meet at the valence top, to within 5 meV.", "The remaining notes are on the crystal's structure and ground state.", "The crystal lies 24 meV per atom above another structure of this formula, one built by analogy with a form of YCuS₂, in space group Pnma."]}, "run_times": {"this_property": ["r²SCAN single point with band energies, 2 runs (8 atoms, 72 k-points): 10 s (bands at 59 k-points) and 11 s (bands at 1 k-point) on 4 vCPUs (Intel Xeon).", "r²SCAN single point with band energies, 5 runs (8 atoms, 72 k-points): from 7 s (bands at 260 k-points) to 15 s (bands at 320 k-points) on 16 vCPUs (Intel Xeon), summing to 55 s.", "BoltzTraP2, band interpolation and Boltzmann transport (8 atoms, 4 bands, 719 irreducible k-points): 23 s on 4 vCPUs (AMD EPYC).", "Together these used 18 vCPU-minutes."]}}